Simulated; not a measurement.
{"series": "Guests put into the same voids of amorphous Ta₄N, in which only the guest changes", "guest": "In", "host": "amorphous Ta₄N", "what": "One extra In atom, put in turn into each cell's roomiest void and the roomiest that lies 4.5 Å or more from that, and the lowest way that was found out of the place in which it comes to rest. That can be the site of a host atom, which it has pushed away. These are single hops, often uphill or with neighbours moving too, and not a path across the film.", "method": "Plane-wave PAW DFT in our DFT code, in neutral cells at the host's own lattice, with a Gaussian smearing of 0.1 eV and no vibrational terms. r²SCAN relaxed the atoms to about 0.025 eV/Å, and ran climbing-image elastic bands to 0.06, at the one k-point (¼, ¼, ¼) and without the program's default test that a top has only one unstable direction. Its energies are single points with a search for lower electronic states, on a shifted 2×2×2 mesh, with a smooth cutoff centred on 510 eV, and are extrapolated to no smearing. PBEsol and RPBE have the same structures, scaled to the host's volume in that functional, with no relaxation or search of their own, so a very low barrier can come out negative. They start from r²SCAN's state, or for a foreign guest from V to Ni afresh, with a moment on it.", "search": "The learned potential PET-MAD-S 1.6 let the guest fall, up to six times, to any lower state that it found within 2 Å or behind a barrier under 0.3 eV. It then pulled it in up to 16 directions until it rested in a well 2 Å or more away, and relaxed up to six of those paths. r²SCAN ran up to four of the lowest. From r²SCAN's start, another learned potential then made bands to up to 32 points around the guest, and r²SCAN ran up to three of the lowest. Where r²SCAN met a lower start, both searches proposed again from there, for up to six rounds in all. r²SCAN's lowest band from the last start that moves the guest 1.8 Å or more is given, with any that ends in a well preferred. In 1 of the voids a like guest's result pointed to a much lower path or site, so its path, or its whole structure with this guest in its place, was tried too, with more rounds from any lower start. ", "definitions": "The solution energy is the cell's with the guest, less the host's and that of an atom of the guest's element. Where the host relaxed to a lower state once the guest was taken out, that state is the reference (host_settled_by_eV). The barrier is the path's top over its start, and the top over the element is the sum of those two. Any settling of the glass along the path counts in its top and end. An element's reference is its crystal, relaxed in each functional: body-centred tetragonal In. A rate is (kT/h) exp(−barrier/kT), with that prefactor assumed, for a guest that is already at the start. It ignores the hop back, and so is no rate of diffusion. Neighbours lie within 0.45 Å of the sum of the two covalent radii. Charges and volumes are Bader's, and are null where the program warned of unstable basins at or beside the guest, and for Be, whose charges proved erratic. Moments are Hirshfeld's, and in a host that is otherwise no magnet a small one on the cell alone may be an artefact. atoms_near lists those within 3.6 Å of the guest, by their x, y and z from it in Å. band is at the one k-point, and gives each image's distance of the guest from its start in Å, and its energy in eV. Of the other bands, an unfinished one was usually stopped as too high, so its top is no saddle, and one to no well ends under 0.05 eV below its top. band's_warnings are the program's own codes. estimated_change_at_a_relaxed_volume_eV comes from the pressures and the bulk modulus, and isn't included in any value.", "lab_check": "This missed its check. It rests on three loose measurements of Cu's activation energy, with a mark of 25% on average. The last probably includes the energy of solution, and our mean top over the element is 58% under it. We found no value that we could use for amorphous Ta–N, Ta–Si–N, Ti–Si–N, W–N or a carbide. In 32 scored cases in metallic glasses the same barrier was on average 53% off, and too low in all. So these single hops' barriers and rates shouldn't be taken for those of long-range diffusion. No solution energy was checked.", "known_errors": "Sites differ, so in nitrides and carbides a case's mean solution energy has a standard error of about 0.24 eV (34% of its typical size), and its mean barrier one of 0.23 eV (18%). In other hosts those are 0.16 eV (26%) and 0.18 eV (16%). A missed path leaves a barrier too high, and a missed site leaves a solution energy too high and usually its barrier too low. A settling of the glass that no run exposed counts as binding, and leaves a solution energy too low. The later rounds of the search lowered the first round's top by over 0.1 eV in 161 of 791 voids. In 5% of hops the motion across the top is chiefly the host's, so the barrier of the guest's own step may differ. In 15 cases, a search twice as hard from another seed moved 90 solution energies by a mean of 0.24 eV (31% of their mean size): 22 down and 14 up by over 0.1 eV, and at worst by 2.0. It moved 88 barriers by a mean of 0.29 eV (22% of their mean size): 22 down and 24 up by over 0.1 eV, and at worst by 2.5. It moved those 15 cases' mean barriers by a mean of 0.16 eV (12% of their mean size). Going from the one k-point to the mesh moved 1309 barriers of voids and vacancies by a mean of 0.05 eV (5% of their mean size), and a 3×3×3 mesh then moved 16 voids' barriers by a mean of 0.02 eV (1% of their mean size). VASP's r²SCAN, on the same structures, differed from 23 barriers by a mean of 0.005 eV (0.5% of their mean size). The test of a top's order left 13 voids' barriers unchanged, 12 of them in metallic glasses. Three more, in trial cells of nitrides, gave no comparison, as the repeat found a lower start. No larger cell was tried.", "the_host": {"cells": "3 periodic cells with no surface, chosen from four or five for a low energy and no strong Bragg peak, though so small a cell can be partly ordered or demixed. Learned potentials quenched them from the melt (NEP89, under 1 GPa, at about 200 K/ps; PET-MAD-S 1.6 at about 300 K/ps), with springs to keep hot anions from pairing. The learned PET-MAD-S 1.6 annealed each briefly and kept whichever of 650 or more local disturbances, swaps of unlike atoms among them, lowered it, and r²SCAN relaxed it to about zero stress. Such a glass can still settle further, and a deposited film can be more porous, less pure or crystalline.", "atoms_in_a_cell": {"N": 20, "Ta": 80}, "in_r²SCAN_without_spin": {"density_g_cm3": 15.5, "one_cell's_rough_bulk_modulus_GPa": 220, "states_at_the_Fermi_level_per_eV_and_atom": 0.56, "mean_Bader_charges_e": {"N": -1.79, "Ta": 0.45}}}, "over_the_voids": {"solution_energy_eV": {"count": 6, "mean": {"r²SCAN": 0.46, "PBEsol": 0.5, "RPBE": 0.73}, "r²SCAN's_range": [-0.43, 1.44], "r²SCAN's_standard_error": 0.3, "methods'_agreement_beyond_0.05_eV": {"on_each_member's_sign": {"agree": 4, "disagree": 0, "too_close_to_tell": 2}, "on_each_pair's_order": {"agree": 14, "disagree": 0, "too_close_to_tell": 1}}}, "barrier_eV": {"count": 6, "mean": {"r²SCAN": 2.22, "PBEsol": 2.14, "RPBE": 2.07}, "r²SCAN's_range": [1.18, 3.59], "r²SCAN's_standard_error": 0.37, "methods'_agreement_beyond_0.05_eV": {"on_each_member's_sign": {"agree": 6, "disagree": 0}, "on_each_pair's_order": {"agree": 11, "disagree": 1, "too_close_to_tell": 3}}}, "top_over_the_element_eV": {"count": 6, "mean": {"r²SCAN": 2.67, "PBEsol": 2.64, "RPBE": 2.8}, "r²SCAN's_range": [1.77], "r²SCAN's_standard_error": 0.29, "methods'_agreement_beyond_0.05_eV": {"on_each_member's_sign": {"agree": 6, "disagree": 0}, "on_each_pair's_order": {"agree": 13, "disagree": 0, "too_close_to_tell": 2}}}}, "voids": [{"cell": 1, "solution_energy_eV": {"r²SCAN": 0.04, "PBEsol": 0.05, "RPBE": 0.29}, "barrier_eV": {"r²SCAN": 2.33, "PBEsol": 2.26, "RPBE": 2.13}, "top_over_the_element_eV": {"r²SCAN": 2.36, "PBEsol": 2.31, "RPBE": 2.41}, "end_over_start_eV": {"r²SCAN": 2.02, "PBEsol": 1.96, "RPBE": 1.93}, "log10_of_the_hop's_rate_per_s": {"100 °C": {"r²SCAN": -18.5, "PBEsol": -17.6, "RPBE": -15.8, "spread": 2.7}, "400 °C": {"r²SCAN": -4.3, "PBEsol": -3.8, "RPBE": -2.8, "spread": 1.5}}, "in_r²SCAN": {"start's_distance_from_the_void_Å": 0.7, "at_the_start": {"neighbours": {"Ta": {"count": 11, "shortest_Å": 2.69, "mean_Å": 2.95}}, "charge_e": -0.76, "volume_Å³": 20.1, "moment_μB": 0.0, "atoms_near": "Ta -1.32 -2.21 0.79; Ta 2.69 -0.30 -0.46; Ta 1.42 2.26 0.72; Ta -1.50 2.38 -0.19; Ta -1.23 0.13 -2.57; Ta 1.17 -1.03 2.54; Ta -2.97 -0.12 -0.35; Ta 0.61 -1.99 -2.23; Ta -1.51 0.43 2.72; Ta 1.51 -2.79 0.21; N -2.79 1.23 1.15; Ta 1.02 2.24 -2.17; N 2.16 -0.36 -2.51; N -0.88 -1.65 2.82; N 0.21 3.49 -0.57"}, "host_atoms_displaced_over_1_Å_at_the_start": {"N": 3}, "rise_in_the_cell's_pressure_on_insertion_GPa": 2.82, "estimated_change_at_a_relaxed_volume_eV": {"solution_energy": -0.17, "barrier": -0.11}, "at_the_top": {"neighbours": {"Ta": {"count": 8, "shortest_Å": 2.8, "mean_Å": 3.06}}, "charge_e": -0.19, "volume_Å³": 22.3, "moment_μB": 0.0}, "moving_most_across_the_top": "the guest", "at_the_end": {"neighbours": {"Ta": {"count": 10, "shortest_Å": 2.71, "mean_Å": 3.02}}, "charge_e": -0.51, "volume_Å³": 21.3, "moment_μB": 0.0}, "jump_Å": 2.57, "neighbours_left_behind": 6, "other_atoms_that_moved_over_1_Å": ["Ta 1.5", "Ta 1.5", "N 1.4", "Ta 1.2"], "band": [[0.0, 0.0], [0.0, 0.57], [0.2, 1.39], [0.5, 1.48], [1.4, 2.09], [1.9, 2.27], [2.6, 1.98]], "other_bands'_tops_eV": ["2.30", "2.45 (unfinished)", "3.04 (unfinished)"], "moved_with_spin": false, "rise_in_the_cell's_pressure_from_start_to_top_GPa": 0.8}}, {"cell": 1, "solution_energy_eV": {"r²SCAN": -0.43, "PBEsol": -0.44, "RPBE": -0.07}, "barrier_eV": {"r²SCAN": 3.59, "PBEsol": 3.57, "RPBE": 3.44}, "top_over_the_element_eV": {"r²SCAN": 3.16, "PBEsol": 3.13, "RPBE": 3.37}, "end_over_start_eV": {"r²SCAN": 2.46, "PBEsol": 2.43}, "log10_of_the_hop's_rate_per_s": {"100 °C": {"r²SCAN": -35.5, "PBEsol": -35.3, "RPBE": -33.6, "spread": 1.9}, "400 °C": {"r²SCAN": -13.7, "PBEsol": -13.6, "RPBE": -12.6, "spread": 1.1}}, "in_r²SCAN": {"start's_distance_from_the_void_Å": 0.8, "at_the_start": {"neighbours": {"Ta": {"count": 12, "shortest_Å": 2.74, "mean_Å": 3.05}}, "charge_e": -0.53, "volume_Å³": 20.1, "moment_μB": 0.0}, "host_atoms_displaced_over_1_Å_at_the_start": {"N": 1, "Ta": 2}, "rise_in_the_cell's_pressure_on_insertion_GPa": 1.7, "estimated_change_at_a_relaxed_volume_eV": {"solution_energy": -0.06, "barrier": -0.02}, "at_the_top": {"neighbours": {"Ta": {"count": 11, "shortest_Å": 2.58, "mean_Å": 2.96}}, "charge_e": -0.57, "volume_Å³": 18.9, "moment_μB": 0.0, "atoms_near": "Ta 1.63 1.42 -1.41; Ta 0.91 -1.66 1.84; Ta -2.52 0.51 -0.83; Ta -1.37 -2.19 -0.84; Ta -1.42 1.94 1.38; Ta 2.69 -1.16 -0.37; Ta -2.14 -1.29 1.66; Ta 2.00 1.02 2.17; Ta -1.01 0.48 -3.14; Ta 1.26 -1.17 -2.88; Ta -0.73 3.03 -1.40"}, "moving_most_across_the_top": "the guest", "at_the_end": {"neighbours": {"Ta": {"count": 12, "shortest_Å": 2.71, "mean_Å": 3.03}}, "charge_e": -0.56, "volume_Å³": 19.9, "moment_μB": 0.0}, "jump_Å": 3.28, "neighbours_left_behind": 6, "other_atoms_that_moved_over_1_Å": ["Ta 2.4", "Ta 2.0", "Ta 1.8", "Ta 1.3"], "band": [[0.0, 0.0], [0.0, 0.0], [0.7, 1.49], [1.6, 3.47], [2.4, 3.11], [2.8, 2.67], [3.0, 2.02], [3.2, 0.93], [3.4, 1.19], [3.3, 2.33], [3.3, 2.37]], "band's_warnings": ["neb_end_point"], "other_bands'_tops_eV": ["3.85", "4.41 (unfinished)", "5.00 (unfinished)", "6.09 (unfinished)"], "moved_with_spin": false, "rise_in_the_cell's_pressure_from_start_to_top_GPa": 0.24}}, {"cell": 2, "solution_energy_eV": {"r²SCAN": 1.44, "PBEsol": 1.32, "RPBE": 1.59}, "end_over_start_eV": {"PBEsol": 1.01, "RPBE": 0.83}, "log10_of_the_hop's_rate_per_s": {"100 °C": {"r²SCAN": -19.1, "PBEsol": -19.2, "RPBE": -17.7, "spread": 1.5}, "400 °C": {"r²SCAN": -4.6, "PBEsol": -4.6, "RPBE": -3.8, "spread": 0.8}}, "in_r²SCAN": {"start's_distance_from_the_void_Å": 0.4, "at_the_start": {"neighbours": {"Ta": {"count": 10, "shortest_Å": 2.68, "mean_Å": 3.0}}, "charge_e": -0.53, "volume_Å³": 19.6, "moment_μB": 0.0, "atoms_near": "Ta -1.89 -1.79 -0.61; Ta 2.31 1.09 -1.05; Ta -2.40 1.11 0.85; Ta -0.14 2.68 -0.71; Ta 1.53 -1.83 -1.45; Ta 2.17 -0.85 1.56; N 1.25 -0.03 -2.53; N -1.07 1.20 2.41; Ta -0.83 -1.03 2.63; N 2.45 1.17 1.42; N -2.70 -1.07 1.51; Ta 0.90 1.25 2.99; N -2.17 -0.57 -2.70; Ta -0.35 -1.01 -3.36; Ta 0.14 -3.46 0.79; N 0.97 -2.35 2.48"}, "host_atoms_displaced_over_1_Å_at_the_start": {"N": 1}, "rise_in_the_cell's_pressure_on_insertion_GPa": 2.64, "estimated_change_at_a_relaxed_volume_eV": {"solution_energy": -0.16, "barrier": -0.12}, "at_the_top": {"neighbours": {"Ta": {"count": 9, "shortest_Å": 2.67, "mean_Å": 3.07}}, "charge_e": -0.2, "volume_Å³": 20.8, "moment_μB": 0.0, "atoms_near": "Ta -2.17 -0.55 1.45; Ta 1.42 1.84 -1.42; Ta 2.63 -0.65 -0.73; N 2.41 -0.44 1.43; Ta -1.87 0.45 -2.13; N -0.58 -0.36 2.79; N 1.55 -1.62 -2.20; Ta -1.99 2.56 -0.14; Ta -0.29 1.87 2.68; Ta 2.46 1.70 1.38; Ta -1.26 -3.11 -0.11; Ta 0.90 0.14 -3.25; N -1.70 -2.08 -2.24"}, "moving_most_across_the_top": "the guest", "at_the_end": {"neighbours": {"Ta": {"count": 10, "shortest_Å": 2.82, "mean_Å": 3.0}}, "charge_e": -0.66, "volume_Å³": 22.4, "moment_μB": 0.0}, "jump_Å": 2.57, "neighbours_left_behind": 7, "other_atoms_that_moved_over_1_Å": ["Ta 2.7", "Ta 1.9"], "band": [[0.0, 0.0], [0.4, 0.25], [0.7, 0.86], [0.8, 1.46], [1.2, 1.99], [1.6, 2.23], [2.1, 1.86], [2.4, 1.1], [2.6, 0.78]], "other_bands'_tops_eV": ["2.68", "3.37", "3.57 (unfinished)", "3.84 (unfinished)"], "moved_with_spin": false, "rise_in_the_cell's_pressure_from_start_to_top_GPa": 0.85}}, {"cell": 2, "solution_energy_eV": {"r²SCAN": -0.04, "PBEsol": 0.09, "RPBE": 0.33}, "barrier_eV": {"r²SCAN": 2.63, "PBEsol": 2.3, "RPBE": 2.43}, "top_over_the_element_eV": {"r²SCAN": 2.59, "PBEsol": 2.39, "RPBE": 2.76}, "end_over_start_eV": {"r²SCAN": 0.99, "PBEsol": 0.58, "RPBE": 1.05}, "log10_of_the_hop's_rate_per_s": {"100 °C": {"r²SCAN": -22.6, "PBEsol": -18.2, "RPBE": -19.9, "spread": 4.4}, "400 °C": {"r²SCAN": -6.5, "PBEsol": -4.1, "RPBE": -5.0, "spread": 2.4}}, "in_r²SCAN": {"start's_distance_from_the_void_Å": 0.3, "at_the_start": {"neighbours": {"Ta": {"count": 10, "shortest_Å": 2.65, "mean_Å": 2.83}}, "charge_e": -0.9, "volume_Å³": 19.1, "moment_μB": 0.0, "atoms_near": "Ta -2.38 -0.67 0.94; Ta 2.07 -0.11 -1.66; Ta -0.29 -2.41 -1.24; Ta -0.93 2.09 1.54; Ta 2.17 1.14 1.36; Ta 1.69 -1.93 1.15; Ta -2.25 1.39 -0.96; Ta 0.72 2.68 -0.53; Ta 0.41 -0.26 3.06; Ta -0.33 0.98 -2.95; N 1.64 -2.22 -2.30"}, "host_atoms_displaced_over_1_Å_at_the_start": {}, "rise_in_the_cell's_pressure_on_insertion_GPa": 2.46, "estimated_change_at_a_relaxed_volume_eV": {"solution_energy": -0.14, "barrier": -0.04}, "at_the_top": {"neighbours": {"Ta": {"count": 11, "shortest_Å": 2.65, "mean_Å": 3.0}}, "charge_e": -0.76, "volume_Å³": 20.2, "moment_μB": 0.0, "atoms_near": "Ta 1.21 -0.37 -2.33; Ta 0.93 -2.43 0.67; Ta -0.30 2.43 -1.20; Ta -1.70 1.84 1.08; Ta -0.24 -0.27 2.71; Ta 1.33 2.28 1.40; Ta -2.83 -0.86 0.48; Ta -0.99 -2.41 -1.58; Ta -2.91 1.05 -1.45; Ta 2.63 -0.74 2.13; Ta 3.37 -0.88 -0.74"}, "moving_most_across_the_top": "the guest", "at_the_end": {"neighbours": {"Ta": {"count": 11, "shortest_Å": 2.78, "mean_Å": 2.93}}, "charge_e": -0.8, "volume_Å³": 20.2, "moment_μB": 0.0}, "jump_Å": 2.51, "neighbours_left_behind": 4, "other_atoms_that_moved_over_1_Å": ["Ta 2.5", "Ta 2.3", "N 1.9", "Ta 1.1"], "band": [[0.0, 0.0], [0.0, 0.89], [0.1, 2.2], [0.1, 2.41], [0.1, 2.22], [0.4, 2.55], [0.9, 2.63], [1.5, 2.42], [2.0, 1.75], [2.4, 1.23], [2.5, 1.03]], "other_bands'_tops_eV": ["3.02 (unfinished)", "3.06 (unfinished)", "3.36 (unfinished)", "3.82 (unfinished)", "4.94 (unfinished)"], "moved_with_spin": false, "rise_in_the_cell's_pressure_from_start_to_top_GPa": 0.33}}, {"cell": 3, "solution_energy_eV": {"r²SCAN": 0.59, "PBEsol": 0.78, "RPBE": 0.91}, "barrier_eV": {"r²SCAN": 1.18, "PBEsol": 1.12, "RPBE": 1.02}, "top_over_the_element_eV": {"r²SCAN": 1.77, "PBEsol": 1.91, "RPBE": 1.93}, "end_over_start_eV": {"r²SCAN": 0.87, "PBEsol": 0.72, "RPBE": 0.75}, "log10_of_the_hop's_rate_per_s": {"100 °C": {"r²SCAN": -3.0, "PBEsol": -2.3, "RPBE": -0.9, "spread": 2.1}, "400 °C": {"r²SCAN": 4.3, "PBEsol": 4.7, "RPBE": 5.5, "spread": 1.2}}, "in_r²SCAN": {"start's_distance_from_the_void_Å": 0.1, "at_the_start": {"neighbours": {"Ta": {"count": 10, "shortest_Å": 2.68, "mean_Å": 2.87}}, "charge_e": -0.94, "volume_Å³": 19.8, "moment_μB": 0.0, "atoms_near": "Ta 1.72 1.75 -1.07; Ta -0.38 0.15 -2.66; Ta -1.58 -2.15 -0.37; Ta -2.21 0.40 1.54; Ta -0.28 2.29 1.49; Ta -0.35 -1.73 2.18; Ta 1.53 -2.33 -0.42; Ta 2.34 -0.01 1.60; N 0.12 2.25 -2.40; Ta -1.43 2.86 -1.04; Ta -2.94 0.48 -1.59"}, "host_atoms_displaced_over_1_Å_at_the_start": {"N": 2}, "rise_in_the_cell's_pressure_on_insertion_GPa": 2.72, "estimated_change_at_a_relaxed_volume_eV": {"solution_energy": -0.16, "barrier": -0.1}, "at_the_top": {"neighbours": {"Ta": {"count": 10, "shortest_Å": 2.74, "mean_Å": 3.04}}, "charge_e": -0.6, "volume_Å³": 21.7, "moment_μB": 0.0, "atoms_near": "Ta -1.28 -1.82 1.60; Ta 0.38 2.10 -1.82; Ta -2.72 0.77 0.13; Ta 2.57 -0.06 -1.28; Ta 1.98 2.01 0.79; Ta 0.79 -2.61 -1.19; Ta 1.76 -1.96 1.42; Ta -2.24 -2.02 -1.27; Ta -1.29 3.15 0.55; N 0.66 3.39 -0.17; Ta 0.44 -0.23 -3.48; N 0.29 -3.47 0.80; Ta -1.83 0.61 3.02"}, "moving_most_across_the_top": "the guest", "at_the_end": {"neighbours": {"Ta": {"count": 10, "shortest_Å": 2.81, "mean_Å": 3.03}}, "charge_e": -0.65, "volume_Å³": 22.2, "moment_μB": 0.0}, "jump_Å": 2.1, "neighbours_left_behind": 4, "other_atoms_that_moved_over_1_Å": ["Ta 2.1", "Ta 1.4", "N 1.2", "N 1.2"], "band": [[0.0, 0.0], [0.1, 0.34], [0.2, 0.52], [0.4, 0.71], [0.6, 0.64], [0.7, 0.59], [0.9, 0.9], [1.2, 1.13], [1.8, 1.2], [2.0, 1.13], [2.1, 0.93]], "other_bands'_tops_eV": ["3.49", "1.33 (unfinished)", "2.38 (unfinished)", "2.67 (unfinished)"], "moved_with_spin": false, "rise_in_the_cell's_pressure_from_start_to_top_GPa": 0.71}}, {"cell": 3, "solution_energy_eV": {"r²SCAN": 1.14, "PBEsol": 1.21, "RPBE": 1.36}, "barrier_eV": {"r²SCAN": 1.22, "PBEsol": 1.19, "RPBE": 1.13}, "top_over_the_element_eV": {"r²SCAN": 2.36, "PBEsol": 2.4, "RPBE": 2.49}, "end_over_start_eV": {"r²SCAN": 0.33, "PBEsol": 0.37, "RPBE": 0.34}, "log10_of_the_hop's_rate_per_s": {"100 °C": {"r²SCAN": -3.5, "PBEsol": -3.2, "RPBE": -2.4, "spread": 1.1}, "400 °C": {"r²SCAN": 4.0, "PBEsol": 4.2, "RPBE": 4.7, "spread": 0.7}}, "in_r²SCAN": {"start's_distance_from_the_void_Å": 1.6, "at_the_start": {"neighbours": {"Ta": {"count": 8, "shortest_Å": 2.75, "mean_Å": 2.96}}, "charge_e": -0.65, "volume_Å³": 22.5, "moment_μB": 0.0, "atoms_near": "Ta -1.50 -1.04 -2.07; Ta 0.69 -0.92 2.55; Ta 2.11 0.89 -1.61; Ta -2.04 1.68 1.03; Ta 1.14 -2.43 -1.12; Ta 1.90 1.70 1.55; N -0.03 2.68 1.50; Ta 0.25 3.16 -0.55; Ta -1.51 -2.73 1.38; N -0.17 -3.58 0.02"}, "host_atoms_displaced_over_1_Å_at_the_start": {"N": 1, "Ta": 1}, "rise_in_the_cell's_pressure_on_insertion_GPa": 3.35, "estimated_change_at_a_relaxed_volume_eV": {"solution_energy": -0.25, "barrier": -0.05}, "at_the_top": {"neighbours": {"Ta": {"count": 9, "shortest_Å": 2.72, "mean_Å": 2.99}}, "charge_e": -0.59, "volume_Å³": 22.1, "moment_μB": 0.0, "atoms_near": "Ta 0.99 2.04 -1.50; Ta -0.33 -2.42 -1.24; Ta 2.14 -0.45 1.81; Ta -0.46 0.08 2.81; Ta -2.42 0.11 -1.59; Ta 0.72 2.41 1.44; N -1.51 -2.59 0.35; Ta -0.24 0.03 -3.21; Ta 0.22 -2.83 1.58; Ta 2.42 -2.45 -0.68"}, "moving_most_across_the_top": "the guest", "at_the_end": {"neighbours": {"Ta": {"count": 11, "shortest_Å": 2.69, "mean_Å": 2.93}}, "charge_e": -0.81, "volume_Å³": 20.2, "moment_μB": 0.0}, "jump_Å": 2.26, "neighbours_left_behind": 3, "other_atoms_that_moved_over_1_Å": ["Ta 1.7", "Ta 1.2"], "band": [[0.0, 0.0], [0.0, 0.08], [0.3, 0.22], [0.7, 0.61], [1.0, 0.95], [1.5, 1.17], [1.9, 1.11], [2.1, 1.08], [2.2, 0.53], [2.3, 0.29]], "other_bands'_tops_eV": ["1.26", "1.26", "3.48 (unfinished)"], "moved_with_spin": false, "rise_in_the_cell's_pressure_from_start_to_top_GPa": 0.33}}], "run_times": ["a search for paths on the learned potential PET-MAD-S 1.6 (101 atoms): 5,424 s on 16 vCPUs (AMD EPYC).", "r²SCAN relaxations and elastic bands in our DFT code, for a guest in a void, 16 runs (101 atoms): 36 to 119 s each on one H100.", "searches for saddles and their ends with a learned potential, and not DFT, 7 runs (101 atoms): 24 to 76 s each on one shared H100.", "searches for lower electronic states, and single points in r²SCAN, PBEsol and RPBE, in our DFT code, 7 runs (100 to 101 atoms): 65 to 175 s each on one H100.", "a search for paths on the learned potential PET-MAD-S 1.6, 2 runs (101 atoms): 1,205 to 1,668 s each on 4 vCPUs (AMD EPYC, Intel Xeon).", "r²SCAN relaxation of an element's crystal in our DFT code (1 atoms): 19 s on 8 vCPUs (AMD EPYC).", "PBEsol relaxation of an element's crystal in our DFT code (1 atoms): 16 s on 8 vCPUs (AMD EPYC).", "RPBE relaxation of an element's crystal in our DFT code (1 atoms): 20 s on 8 vCPUs (AMD EPYC).", "searches for lower electronic states, and single points in r²SCAN, PBEsol and RPBE, in our DFT code, 2 runs (100 atoms): 51 to 53 s each on one H200."]}